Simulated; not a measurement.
{"series": "The ions of ScH₃₋ₙClₙ, in the gas", "what_changes": "the number of H ligands that Cl replaces, n", "about": "These values are gathered from the members' own records, and the series may have further members that aren't given here. A pair of members is compared in the methods that have both. The methods disagree on it if two put it in opposite orders, each by more than any stated margin, and it's otherwise too close to tell if one is within that margin. Signs are counted likewise. A percentage is null where the mean size is within the margin. Agreement between methods doesn't show that they're right.", "quantities": [{"quantity": "the vertical ionisation energy, in eV", "methods_and_checks": ["Single points in PySCF, in a triple-zeta basis with diffuse functions (quadruple zeta for CCSD(T)), on ωB97X-D3(BJ) structures, with a shared spin–orbit shift and, unless the value is vertical, zero-point energy. A member may never have been made. The check that follows covers only the members that are marked as within it. On 24 measured vertical ionisation energies of transition metals' compounds (d⁰ and d¹⁰ halides and oxides, metallocenes and two carbonyls), ωB97M-V is off by a mean of 0.22 eV (2.3%), which passes the limit of 5% that was set beforehand, as do its trends."], "members": [{"member": "ScH3", "ωB97M-V": 10.1, "PBE0-D3(BJ)": 9.81, "r²SCAN-D4": 9.69, "B2GP-PLYP-D3(BJ)": 10.01, "CCSD(T)": 10.13}, {"member": "ScHCl2", "ωB97M-V": 10.92, "PBE0-D3(BJ)": 10.57, "r²SCAN-D4": 10.37, "B2GP-PLYP-D3(BJ)": 10.66, "CCSD(T)": 10.77}, {"member": "ScCl3", "ωB97M-V": 11.67, "PBE0-D3(BJ)": 11.17, "r²SCAN-D4": 10.9, "B2GP-PLYP-D3(BJ)": 11.5, "CCSD(T)": 11.76}], "agreement": {"margin": 0.05, "all methods": {"on_each_member's_sign": {"agree": 3, "disagree": 0}, "on_each_pair's_order": {"agree": 3, "disagree": 0}}, "PBE0-D3(BJ) against ωB97M-V": {"on_each_member's_sign": {"agree": 3, "disagree": 0}, "on_each_pair's_order": {"agree": 3, "disagree": 0}, "mean_difference": -0.38, "mean_absolute_difference_as_percent_of_the_mean_size": 3.5, "mean_absolute_difference_in_changes_between_members_as_percent_of_their_mean_size": 13.4}, "r²SCAN-D4 against ωB97M-V": {"on_each_member's_sign": {"agree": 3, "disagree": 0}, "on_each_pair's_order": {"agree": 3, "disagree": 0}, "mean_difference": -0.577, "mean_absolute_difference_as_percent_of_the_mean_size": 5.3, "mean_absolute_difference_in_changes_between_members_as_percent_of_their_mean_size": 22.9}, "B2GP-PLYP-D3(BJ) against ωB97M-V": {"on_each_member's_sign": {"agree": 3, "disagree": 0}, "on_each_pair's_order": {"agree": 3, "disagree": 0}, "mean_difference": -0.173, "mean_absolute_difference_as_percent_of_the_mean_size": 1.6, "mean_absolute_difference_in_changes_between_members_as_percent_of_their_mean_size": 10.8}, "CCSD(T) against ωB97M-V": {"on_each_member's_sign": {"agree": 3, "disagree": 0}, "on_each_pair's_order": {"agree": 3, "disagree": 0}, "mean_difference": -0.01, "mean_absolute_difference_as_percent_of_the_mean_size": 0.8, "mean_absolute_difference_in_changes_between_members_as_percent_of_their_mean_size": 15.3}}}, {"quantity": "the adiabatic ionisation energy, in eV", "methods_and_checks": ["Single points in PySCF, in a triple-zeta basis with diffuse functions (quadruple zeta for CCSD(T)), on ωB97X-D3(BJ) structures, with a shared spin–orbit shift and, unless the value is vertical, zero-point energy. A member may never have been made. Each ion has the lowest form that any start reached. Other isomers weren't searched for, and may lie lower. The check that follows covers only the members that are marked as within it. On 23 measured adiabatic ionisation energies of transition metals' compounds (small oxides, carbonyls, Cp compounds and three monofluorides), ωB97M-V is off by a mean of 0.22 eV (2.9%), which passes the limit of 5% that was set beforehand, as do its trends."], "members": [{"member": "ScH3", "note": "ScH3⁺ has 1 new H–H contact at a bonding distance (0.76 Å). So this value isn't comparable with an intact ion's.", "ωB97M-V": 7.25, "PBE0-D3(BJ)": 7.2, "r²SCAN-D4": 7.27, "B2GP-PLYP-D3(BJ)": 7.29, "CCSD(T)": 7.48}, {"member": "ScHCl2", "note": "ScHCl2⁺ has 1 stretched or broken Sc–H bond (2.95 Å) and 1 new Cl–H contact at a bonding distance (1.29 Å). So this value isn't comparable with an intact ion's.", "ωB97M-V": 9.12, "PBE0-D3(BJ)": 9.09, "r²SCAN-D4": 9.17, "B2GP-PLYP-D3(BJ)": 9.3, "CCSD(T)": 9.44}, {"member": "ScCl3", "ωB97M-V": 10.93, "PBE0-D3(BJ)": 10.73, "r²SCAN-D4": 10.65, "B2GP-PLYP-D3(BJ)": 10.95, "CCSD(T)": 11.06}], "agreement": {"margin": 0.05, "all methods": {"on_each_member's_sign": {"agree": 3, "disagree": 0}, "on_each_pair's_order": {"agree": 3, "disagree": 0}}, "PBE0-D3(BJ) against ωB97M-V": {"on_each_member's_sign": {"agree": 3, "disagree": 0}, "on_each_pair's_order": {"agree": 3, "disagree": 0}, "mean_difference": -0.0933, "mean_absolute_difference_as_percent_of_the_mean_size": 1.0, "mean_absolute_difference_in_changes_between_members_as_percent_of_their_mean_size": 4.6}, "r²SCAN-D4 against ωB97M-V": {"on_each_member's_sign": {"agree": 3, "disagree": 0}, "on_each_pair's_order": {"agree": 3, "disagree": 0}, "mean_difference": -0.07, "mean_absolute_difference_as_percent_of_the_mean_size": 1.3, "mean_absolute_difference_in_changes_between_members_as_percent_of_their_mean_size": 9.0}, "B2GP-PLYP-D3(BJ) against ωB97M-V": {"on_each_member's_sign": {"agree": 3, "disagree": 0}, "on_each_pair's_order": {"agree": 3, "disagree": 0}, "mean_difference": 0.08, "mean_absolute_difference_as_percent_of_the_mean_size": 0.9, "mean_absolute_difference_in_changes_between_members_as_percent_of_their_mean_size": 4.3}, "CCSD(T) against ωB97M-V": {"on_each_member's_sign": {"agree": 3, "disagree": 0}, "on_each_pair's_order": {"agree": 3, "disagree": 0}, "mean_difference": 0.227, "mean_absolute_difference_as_percent_of_the_mean_size": 2.5, "mean_absolute_difference_in_changes_between_members_as_percent_of_their_mean_size": 5.2}}}, {"quantity": "the adiabatic electron affinity, in eV", "methods_and_checks": ["Single points in PySCF, in a triple-zeta basis with diffuse functions (quadruple zeta for CCSD(T)), on ωB97X-D3(BJ) structures, with a shared spin–orbit shift and, unless the value is vertical, zero-point energy. A member may never have been made. Each ion has the lowest form that any start reached. Other isomers weren't searched for, and may lie lower. The check that follows covers only the members that are marked as within it. On 36 measured adiabatic electron affinities of transition metals' compounds (mostly oxides and carbonyls, with only two halides), ωB97M-V is off by a mean of 0.20 eV (9.8%), which passes the limit of 12% that was set beforehand, as do its trends."], "members": [{"member": "ScH3", "ωB97M-V": 0.9, "PBE0-D3(BJ)": 0.94, "r²SCAN-D4": 1.0, "B2GP-PLYP-D3(BJ)": 0.81, "CCSD(T)": 0.8}, {"member": "ScHCl2", "ωB97M-V": 1.58, "PBE0-D3(BJ)": 1.55, "r²SCAN-D4": 1.56, "B2GP-PLYP-D3(BJ)": 1.47, "CCSD(T)": 1.43}, {"member": "ScCl3", "ωB97M-V": 1.92, "PBE0-D3(BJ)": 1.86, "r²SCAN-D4": 1.83, "B2GP-PLYP-D3(BJ)": 1.79, "CCSD(T)": 1.75}], "agreement": {"margin": 0.05, "all methods": {"on_each_member's_sign": {"agree": 3, "disagree": 0}, "on_each_pair's_order": {"agree": 3, "disagree": 0}}, "PBE0-D3(BJ) against ωB97M-V": {"on_each_member's_sign": {"agree": 3, "disagree": 0}, "on_each_pair's_order": {"agree": 3, "disagree": 0}, "mean_difference": -0.0167, "mean_absolute_difference_as_percent_of_the_mean_size": 3.0, "mean_absolute_difference_in_changes_between_members_as_percent_of_their_mean_size": 9.8}, "r²SCAN-D4 against ωB97M-V": {"on_each_member's_sign": {"agree": 3, "disagree": 0}, "on_each_pair's_order": {"agree": 3, "disagree": 0}, "mean_difference": -0.00333, "mean_absolute_difference_as_percent_of_the_mean_size": 4.8, "mean_absolute_difference_in_changes_between_members_as_percent_of_their_mean_size": 18.6}, "B2GP-PLYP-D3(BJ) against ωB97M-V": {"on_each_member's_sign": {"agree": 3, "disagree": 0}, "on_each_pair's_order": {"agree": 3, "disagree": 0}, "mean_difference": -0.11, "mean_absolute_difference_as_percent_of_the_mean_size": 7.5, "mean_absolute_difference_in_changes_between_members_as_percent_of_their_mean_size": 3.9}, "CCSD(T) against ωB97M-V": {"on_each_member's_sign": {"agree": 3, "disagree": 0}, "on_each_pair's_order": {"agree": 3, "disagree": 0}, "mean_difference": -0.14, "mean_absolute_difference_as_percent_of_the_mean_size": 9.5, "mean_absolute_difference_in_changes_between_members_as_percent_of_their_mean_size": 6.9}}}, {"quantity": "the peak of the total cross section for ionisation by electrons, in Å²", "methods_and_checks": ["The binary-encounter-Bethe (BEB) model, on PySCF's Hartree–Fock orbitals with its threshold moved to DFT's ionisation energy, or on G₀W₀'s levels from ωB97X-D3(BJ). Both have core potentials beyond Ne. On 1 measured peak cross section of a transition metal's compound, BEB on Hartree–Fock's levels is off by 0.30 Å² (2.0%), but that is too few to judge."], "members": [{"member": "ScH3", "BEB on Hartree–Fock's levels": 5.88, "BEB on G₀W₀'s levels": 5.87}, {"member": "ScHCl2", "BEB on Hartree–Fock's levels": 10.0, "BEB on G₀W₀'s levels": 11.0}, {"member": "ScCl3", "BEB on Hartree–Fock's levels": 12.2, "BEB on G₀W₀'s levels": 13.6}], "agreement": {"BEB on G₀W₀'s levels against BEB on Hartree–Fock's levels": {"on_each_member's_sign": {"agree": 3, "disagree": 0}, "on_each_pair's_order": {"agree": 3, "disagree": 0}, "mean_difference": 0.797, "mean_absolute_difference_as_percent_of_the_mean_size": 8.6, "mean_absolute_difference_in_changes_between_members_as_percent_of_their_mean_size": 22.3}}}, {"quantity": "the mean static electronic polarisability, in Å³", "methods_and_checks": ["ωB97M-V without its VV10 term, in PySCF, with all electrons in x2c-TZVPPall and diffuse functions. The polarisability is the electronic part alone, from the dipole in small static fields. The check that follows covers only the members that are marked as within it. On 16 measured polarisabilities (of hydrides, halides, three metallocenes and OsO4), ωB97M-V is off by a mean of 0.31 Å³ (3.6%), which passes the limit of 6% that was set beforehand, as do its trends."], "members": [{"member": "ScH3", "ωB97M-V": 6.77}, {"member": "ScHCl2", "ωB97M-V": 9.67}, {"member": "ScCl3", "ωB97M-V": 11.2}]}]}